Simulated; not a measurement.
{"formula": "Mg2Pd3Sn", "space_group": "R-3m", "property": "plasma frequency and Fermi velocity", "method": {"name": "r²SCAN", "program": "The DFT code and BoltzTraP2 26.3.1", "known_error": "In our tests on 28 metals, its plasma frequencies missed the measured ones by 13% in the median and were mostly too high, most of all in the magnets Fe and FeSn, at 1.7 and 2.6 times the measured."}, "notes": ["BoltzTraP2 interpolated the bands from 1469 irreducible k-points. The sums over the Fermi surface are at 300 K, without spin–orbit coupling. The plasma frequency is Drude's, unscreened. All electrons are taken to have one mean free path λ, which isn't calculated. Correlations that make electrons heavier are left out."], "structure": {"cell": {"a": 5.518, "c": 12.35}, "sites": [["Mg", "6c", 0, 0, 0.3741], ["Pd", "9d", 0.5, 0, 0.5], ["Sn", "3a", 0, 0, 0]], "relaxed_in": "r²SCAN", "starting_structure": "a guess, made by putting other elements into a known structure and scaling its cell"}, "values": {"plasma_frequency_eV": 4.2, "rms_fermi_velocity_1e5_m_per_s": 8.0, "resistivity_times_mean_free_path_1e-16_ohm_m2": 23.8, "lowest_plasma_frequency_eV": 3.12, "highest_plasma_frequency_eV": 5.78, "resistivity_times_mean_free_path_along_best_axis_1e-16_ohm_m2": 13.5, "resistivity_times_mean_free_path_along_worst_axis_1e-16_ohm_m2": 38.2}, "ground_state": {"method": "r²SCAN", "program": "dft", "energy_above_hull_meV_per_atom": 150, "magnetic_order": "none"}, "notes_on_the_results": {"notes": ["The plasma frequency is 3.12 eV in the ab plane and 5.78 along c, with a root mean square of 4.20. On their own k-mesh, these sums have 0.19 states per eV and atom at the Fermi level.", "The resistivity times λ is 38.2 × 10⁻¹⁶ Ω m² in the ab plane and 13.5 along c, with a harmonic mean of 23.8.", "The remaining notes are on the crystal's structure and ground state.", "The crystal lies 150 meV per atom above another structure of this formula, one from Alexandria in space group P-3m1."]}, "run_times": {"this_property": ["r²SCAN single point with band energies, 2 runs (6 atoms, 484 k-points): 8 s (bands at 85 k-points) and 12 s (bands at 231 k-points) on 4 vCPUs (AMD EPYC).", "r²SCAN single point with band energies, 5 runs (6 atoms, 484 k-points): from 5 s (bands at 320 k-points) to 18 s (bands at 1,469 k-points) on 16 vCPUs, summing to 67 s.", "BoltzTraP2, band interpolation and Boltzmann transport, 4 runs (6 atoms, 5 bands): from 8 s (85 irreducible k-points) to 18 s (1,469 irreducible k-points) on 4 vCPUs (AMD EPYC), summing to 47 s.", "Together these used 22 vCPU-minutes."]}}